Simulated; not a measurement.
{"formula": "InB3O6", "space_group": "C2", "property": "orbital make-up of the electronic states", "method": {"name": "r²SCAN, with Löwdin's projections of the states", "program": "our DFT code", "known_error": "In our tests on 61 crystals, our DFT code and VASP agreed within 0.05 eV on a centre and 1 point on a share nine times in ten, but another choice of orbitals often changes a share by 10 to 60% of itself, and typically moves a centre by 0.1 eV, or by 0.3 for an early metal's d and 0.7 for a metal's p."}, "notes": ["Our DFT code projects the states on free atoms' orbitals, made orthogonal by Löwdin's method, and our own script averages over energy, so counts and shares are approximate.", "A shell's centre is the mean energy of the middle 80% of its filled states, over all its element's atoms, and its marks are the means around their 10% and 90% points. Its count includes its share of the bonds, so a formally empty shell has one too.", "What a shell has below the lowest energy that is counted, as in the 2s bands of N, O and F, is left out, so its count can be short.", "Energies are from the valence-band top, and states are counted down to −12 eV, or −17 for In 5s. A shell may have gaps between its marks, so its centre is a mean and needn't be a level. Weight in a distant band can pull a mark far out, and the centre too.", "The shares of the highest filled and the lowest empty state are means over any states that are degenerate with them. Those within 0.3 eV can differ, since a flatter band nearby can outweigh that state.", "The rest of the states lies in shells that aren't named, such as most elements' outer s, or in no orbital, as between the atoms.", "These states are calculated without spin–orbit coupling, which would split In 5p.", "The remaining notes are on the crystal's structure and ground state.", "The gap in r²SCAN is typically 20 to 30% too narrow, by our tests."], "values": {"filled_shells": {"In 5s": {"electrons_per_atom": 0.6, "centre_eV": -4.89, "lower_mark_eV": -7.0, "upper_mark_eV": -2.9}, "In 5p": {"electrons_per_atom": 0.7, "centre_eV": -3.26, "lower_mark_eV": -5.2, "upper_mark_eV": -1.2}, "B 2p": {"electrons_per_atom": 1.1, "centre_eV": -4.78, "lower_mark_eV": -7.3, "upper_mark_eV": -2.2}, "O 2p": {"electrons_per_atom": 4.9, "centre_eV": -2.81, "lower_mark_eV": -7.1, "upper_mark_eV": -0.5}}, "shares_within_0.3_eV_of_the_valence_band_top_percent": {"O 2p": 97, "B 2p": 1, "the rest": 1}, "shares_within_0.3_eV_of_the_conduction_band_bottom_percent": {"In 5s": 56, "O 2p": 13, "In 5p": 3, "B 2p": 2, "the rest": 26}, "shares_of_the_highest_filled_state_percent": {"O 2p": 98, "B 2p": 1, "the rest": 1}, "shares_of_the_lowest_empty_state_percent": {"In 5s": 59, "O 2p": 11, "B 2p": 1, "In 5p": 1, "the rest": 29}}, "structure": {"cell": {"a": 6.169, "b": 5.973, "c": 6.522, "beta": 93.1}, "sites": [["In", "2a", 0, 0, 0], ["B", "2b", 0, 0.9042, 0.5], ["B", "4c", 0.2184, 0.2054, 0.7054], ["O", "4c", 0.0514, 0.0472, 0.6829], ["O", "4c", 0.1851, 0.7701, 0.4622], ["O", "4c", 0.2475, 0.7648, 0.0918]], "relaxed_in": "r²SCAN", "starting_structure": "a calculated one, made by putting other elements into a structure from the Materials Project or the Crystallography Open Database and relaxing it with the learned potential PET-OMat"}, "ground_state": {"method": "r²SCAN", "program": "our DFT code", "energy_above_hull_meV_per_atom": 43, "magnetic_order": "none"}, "run_times": {"this_property": ["Our DFT code, r²SCAN single point with density of states (10 atoms, 144 k-points, 1,521-point k-mesh for the density of states): 23 s on 16 vCPUs (AMD EPYC)."]}}